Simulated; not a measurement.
{"formula": "SrZrSi2O7", "space_group": "P2_1/c", "property": "electronic permittivity and Born charges", "method": {"name": "HSE06 perturbation theory, with the ions held, on the structure from r²SCAN", "program": "dft", "known_error": "In our tests of HSE06 on 19 crystals without moments, the electronic permittivity was typically 2% from the measured one, and at worst 35% too low."}, "notes": ["The indices and the reflectance, at normal incidence, hold well below the gap and above the vibrations, and the polarisability is by Clausius and Mossotti's relation. A single permittivity is a mean over directions, and the single index and the reflectance follow from the mean electronic permittivity. The principal indices are listed lowest first, and the birefringence is their spread.", "Tensors have x along a and y in the plane of a and b, and a Born tensor is that of the atom at its site's listed position, with a row for each direction of the field. An element's sites are numbered in the structure's order.", "The structure's stability wasn't tested in HSE06.", "The remaining notes are on the crystal's structure and ground state.", "The gap in r²SCAN is typically 20 to 30% too narrow, by our tests."], "structure": {"cell": {"a": 7.782, "b": 8.085, "c": 10.087, "beta": 111.87}, "sites": [["Sr", "4e", 0.2168, 0.0181, 0.2052], ["Zr", "4e", 0.2437, 0.0112, 0.7543], ["Si", "4e", 0.1754, 0.7139, 0.9599], ["Si", "4e", 0.4353, 0.2477, 0.5421], ["O", "4e", 0.0251, 0.5921, 0.8498], ["O", "4e", 0.1317, 0.5944, 0.406], ["O", "4e", 0.196, 0.7053, 0.1251], ["O", "4e", 0.3103, 0.2301, 0.8752], ["O", "4e", 0.3285, 0.1345, 0.6176], ["O", "4e", 0.3678, 0.6553, 0.9384], ["O", "4e", 0.4884, 0.079, 0.1296]], "relaxed_in": "r²SCAN", "starting_structure": "a measured one from the Crystallography Open Database"}, "values": {"electronic_permittivity": 2.96, "refractive_index": 1.72, "principal_refractive_indices": [1.717, 1.721, 1.726], "birefringence": 0.01, "reflectance_below_the_gap": 0.07, "electronic_polarisability_Å3_per_formula_unit": 13.9, "electronic_permittivity_tensor": [[2.95, 0, -0.01], [0, 2.96, 0], [-0.01, 0, 2.97]], "born_charges_e": [{"site": "Sr", "mean": 2.52, "tensor": [[2.66, 0.07, -0.17], [0.03, 2.62, 0.06], [-0.09, 0.15, 2.29]]}, {"site": "Zr", "mean": 5.15, "tensor": [[5.17, 0.08, -0.04], [-0.01, 5.1, -0.55], [0.16, 0.38, 5.17]]}, {"site": "Si1", "mean": 3.32, "tensor": [[3.15, 0.47, 0.17], [0.35, 3.24, -0.32], [-0.02, -0.09, 3.58]]}, {"site": "Si2", "mean": 3.5, "tensor": [[3.44, 0.45, -0.02], [0.29, 3.35, -0.36], [-0.17, -0.06, 3.72]]}, {"site": "O1", "mean": -2.13, "tensor": [[-2.74, -0.73, -0.87], [-0.64, -1.71, -0.64], [-0.75, -0.57, -1.95]]}, {"site": "O2", "mean": -2.05, "tensor": [[-1.94, 0.27, 0.32], [0.27, -2.25, -0.72], [0.34, -0.49, -1.97]]}, {"site": "O3", "mean": -2.06, "tensor": [[-1.18, -0.1, 0.27], [-0.14, -2.34, 0.68], [0.3, 0.69, -2.65]]}, {"site": "O4", "mean": -2.1, "tensor": [[-1.21, 0.05, -0.18], [-0.05, -2.3, -0.58], [-0.24, -0.73, -2.79]]}, {"site": "O5", "mean": -2.19, "tensor": [[-2.33, -1.03, 0.99], [-0.96, -2.16, 0.86], [0.94, 0.7, -2.09]]}, {"site": "O6", "mean": -1.9, "tensor": [[-2.78, -0.15, -0.03], [-0.26, -1.5, -0.14], [0.02, -0.08, -1.42]]}, {"site": "O7", "mean": -2.07, "tensor": [[-2.26, 0.42, -0.44], [0.49, -2.06, 0.64], [-0.49, 0.53, -1.89]]}]}, "ground_state": {"method": "r²SCAN", "program": "dft", "energy_above_hull_meV_per_atom": 9, "magnetic_order": "none"}, "run_times": {"this_property": ["HSE06 single point (44 atoms, 6 k-points): 21 s on 16 vCPUs (AMD EPYC).", "HSE06 DFPT permittivity and Born charges with their ground state (44 atoms, 6 k-points, further k-points of its own for the field's response): 1.7 min on 32 vCPUs (AMD EPYC).", "Together these used 59 vCPU-minutes."]}}